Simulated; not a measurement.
{"formula": "Y5Pt2O12", "space_group": "C2/m", "property": "Bader charges", "method": {"name": "r²SCAN, with Bader's analysis of the density", "program": "our DFT code", "known_error": "In our tests on over 100 crystals, our DFT code's and VASP's mean charges of an element differed by 0.01 e in the median, and by about 0.3 e at most, in perchlorates, where our DFT code's match a calculation with all the electrons."}, "notes": ["Sites are numbered by element in the order of the structure's list, and are given only where an element's atoms differ by 0.05 e or more.", "A Bader charge is not an oxidation state: in a salt it's usually smaller, and in an alloy it also counts how the atoms share the space.", "Our own script averages the atoms' charges, and gives any maximum of the density on a bond between two like atoms of a non-metal or metalloid to those atoms.", "Electrons between the atoms, as in an electride, count as an atom's unless the density has a maximum there.", "The values leave out spin–orbit coupling.", "The remaining notes are on the crystal's structure and ground state.", "Without a U, r²SCAN can turn an insulating oxide or halide with moments into a metal.", "r²SCAN can give a metal moments that are too large, or that the real one lacks, and can choose the wrong order."], "caution": "The crystal's structure or ground state is in some doubt; see the notes after the results.", "values": {"mean_charges_e": {"Y": 2.25, "Pt": 1.72, "O": -1.22}, "charges_of_unlike_sites_e": {"Y1": 2.29, "Y2": 2.22, "Y3": 2.26, "O1": -0.98, "O2": -1.04, "O3": -1.45, "O4": -1.21}, "mean_basin_volumes_Å3": {"Y": 12.6, "Pt": 11.8, "O": 13.8}}, "structure": {"cell": {"a": 12.388, "b": 5.925, "c": 7.18, "beta": 107.06}, "sites": [["Y", "2a", 0, 0, 0], ["Y", "4i", 0.2991, 0, 0.1391], ["Y", "4i", 0.3058, 0, 0.6666], ["Pt", "4h", 0, 0.2479, 0.5], ["O", "4i", 0.0003, 0, 0.3179], ["O", "4i", 0.4997, 0, 0.3128], ["O", "8j", 0.1514, 0.249, 0.0726], ["O", "8j", 0.1671, 0.2636, 0.5857]], "relaxed_in": "r²SCAN", "starting_structure": "a calculated one from the Alexandria database"}, "ground_state": {"method": "r²SCAN", "program": "our DFT code", "energy_above_hull_meV_per_atom": 33, "magnetic_order": "ferromagnetic", "kind_of_order_is_decided_in_this_method": false}, "notes_on_the_results": {"notes": ["The remaining notes are on the crystal's structure and ground state.", "The magnetic order is undecided, since the lowest states are too close to rank with confidence.", "Spin–orbit coupling takes the ground state's density of states at the Fermi level from 0.29 to 0.42 per eV per atom."]}, "run_times": {"this_property": ["Our DFT code, r²SCAN single point with Bader charges (19 atoms, 392 k-points, spin-polarised): 83 s on 16 vCPUs (AMD EPYC)."]}}